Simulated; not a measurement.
{"material": "amorphous SiO₂/largely crystalline HfO₂ with an oxide layer of 50% La and 50% Th", "family": "dipole layers between amorphous silica and largely crystalline hafnia", "design": {"dopant": "Th", "codopant": "La", "share": 50}, "added_cations_1e14_per_cm2": {"La": 3.63, "Th": 3.63}, "method": "Learned potentials made this structure. NEP89 quenched the two films, and PET-MAD relaxed them, and then, with every mass set to 25 u, melted the middle of the stack at 5000 K, held it at 3200 K for 4.5 ps, cooled it to 1400 K in 9 ps and then to 100 K, and relaxed it. r²SCAN at 500 eV (PAW, Γ point, dipole correction) then relaxed it for up to 12 steps, towards 0.12 eV/Å. Atoms tagged 0 stayed where the potentials put them, and those tagged 2 moved as one body. The undoped stacks' and crystalline oxides' values were calculated beforehand in the DFT code, with the same PAW files. A threshold shift is the vacuum step of a blank, which is the same stack with a layer of HfO₂, less this stack's.", "check_against_measurements": "This method missed its check: for six elements, differences between mean shifts were 0.32 V off, where 0.25 was allowed and predicting no change gives 0.44. That supports a large change's direction, and not its size. The other quantities are unchecked. No measured shift was compared for Th.", "limits": "There is no silicon channel, gate metal or fixed charge, and the layer was put at the interface by hand. The potentials have no explicit long-range electrostatics. PET-MAD's energies favour large dipoles more than r²SCAN's do, so it probably exaggerates differences between layers. The slab's free faces can set its gap. The melt's height is fixed by an assumed volume for each oxide, which the added thickness mostly repeats.", "note": "This is one small glass. Its step scatters from glass to glass by 0.6 to 1.2 V, depending on the layer, so only the mean of many is a prediction. A state's shares are as the DFT code divides it among the atoms, and another division would give other shares.", "zero_of_the_shifts": "The blank only adds HfO₂ to HfO₂, which should shift nothing, yet its vacuum step lies 0.26 ± 0.05 V from that of the stack with no layer, for an unknown cause. So the zero of these shifts is unsure by about that much, and those from the blank were mostly more negative than the measured ones.", "threshold_shift_of_all_cells_V": {"mean": -0.472, "standard_error": 0.069, "cells": 128, "mean_from_the_stack_with_no_layer": -0.207}, "r2SCAN": {"vacuum_step_hafnia_less_silica_eV": -0.924, "slab_gap_eV": 4.368, "highest_filled_state_shares": {"O": 0.95, "Si": 0.0, "Hf": 0.05, "La": 0.0, "Th": 0.0}, "lowest_empty_state_shares": {"O": 0.38, "Si": 0.01, "Hf": 0.34, "La": 0.23, "Th": 0.03}, "threshold_shift_V": -0.052, "largest_force_left_eV_per_angstrom": 0.089, "dopants": {"La": {"effective_coordination_number": 4.08, "oxygen_bond_angstrom": 2.362, "share_of_its_oxygens_on_Si": 0.65, "share_of_its_oxygens_on_Hf": 0.41}, "Th": {"effective_coordination_number": 6.07, "oxygen_bond_angstrom": 2.371, "share_of_its_oxygens_on_Si": 0.29, "share_of_its_oxygens_on_Hf": 0.76}}, "Si_O_Si_bridges": 39, "oxygens_on_one_Si": 18, "O_O_bonds": 0}, "structure_from_the_learned_potentials": {"cell_angstrom": [10.5, 10.5, 30.0], "elements": "O O O O O O Si O Si Si Si O O O O O Si Si Si O O O O O O Si Si Si O O O Si O O O O Si O O O O Si O O O O Si Si O O Si Si O O Si O O O O O Si Si Si Si O O O Si O O O Si O O Hf O O Hf O Hf O O O Hf O Hf O O O O Hf O Hf Hf Hf Hf O O O O O O Hf O O O Hf O Hf O O O O Hf O O Hf Hf O O O Hf O O Hf O Hf O O O Hf Hf O O O Hf Hf O O O O Hf O O O O O O La O La O O O O Th La Th O La O O Th O O Th", "tags": "1011100110110100010100100110001000010111100100001000111100111110010101012111221222212211122121112112112221111211222212122112211221112212211122211111111111111111111111", "positions_angstrom": [[7.964, 2.562, 10.15], [5.072, 6.774, 6.647], [4.393, 7.071, 10.066], [8.085, 4.542, 11.897], [0.204, 8.284, 12.147], [7.881, 7.636, 6.31], [1.552, 8.604, 6.652], [2.695, 9.148, 11.841], [3.174, 5.969, 9.804], [4.148, 9.952, 6.485], [5.447, 9.749, 14.128], [3.216, 4.878, 10.969], [2.979, 3.093, 6.554], [2.551, 3.608, 13.143], [3.766, 5.393, 8.377], [9.77, 1.144, 8.742], [4.413, 2.364, 6.786], [4.119, 10.003, 11.472], [8.202, 1.289, 9.146], [7.663, 1.916, 12.762], [1.189, 4.68, 8.136], [5.832, 3.13, 6.478], [3.92, 10.058, 18.651], [2.469, 7.542, 7.517], [9.342, 5.638, 5.589], [10.37, 7.182, 13.319], [3.412, 4.837, 12.596], [9.357, 4.074, 6.036], [6.7, 7.83, 8.502], [0.802, 9.751, 7.516], [1.57, 6.449, 9.77], [0.252, 5.694, 8.997], [4.373, 0.968, 5.938], [9.897, 6.681, 7.997], [2.63, 5.498, 6.054], [6.931, 7.42, 11.147], [3.447, 0.871, 8.939], [9.969, 3.117, 11.913], [0.722, 9.742, 10.038], [7.927, 1.554, 15.526], [0.025, 5.694, 12.671], [7.42, 2.819, 6.758], [1.883, 1.278, 8.756], [6.758, 3.818, 17.031], [0.444, 3.66, 5.948], [4.423, 2.023, 8.374], [1.805, 4.212, 6.679], [0.62, 0.262, 8.755], [6.406, 8.747, 19.814], [3.784, 10.035, 8.078], [9.432, 7.019, 6.456], [6.34, 7.835, 6.924], [4.591, 0.036, 12.923], [9.829, 5.105, 10.136], [5.851, 7.829, 10.004], [4.996, 4.755, 12.865], [8.34, 2.939, 5.35], [7.462, 1.465, 7.691], [7.993, 3.839, 14.572], [3.628, 0.715, 10.54], [7.24, 2.422, 14.303], [9.742, 4.735, 11.687], [6.098, 5.318, 16.865], [3.541, 6.37, 7.102], [8.438, 3.956, 7.434], [7.812, 0.003, 10.012], [2.795, 9.296, 5.78], [8.32, 2.895, 11.671], [5.598, 9.187, 6.36], [0.495, 0.366, 12.352], [0.24, 7.899, 5.913], [1.074, 9.597, 11.608], [7.771, 3.107, 22.632], [9.789, 9.549, 15.897], [10.083, 5.095, 19.012], [6.952, 6.163, 15.736], [7.771, 10.108, 22.633], [3.933, 1.354, 23.13], [0.217, 2.928, 15.602], [1.267, 6.602, 24.225], [7.815, 1.356, 24.59], [10.299, 6.604, 22.831], [10.298, 3.104, 22.833], [8.002, 3.04, 20.495], [2.562, 4.853, 24.601], [1.268, 3.102, 24.225], [0.468, 7.836, 17.559], [3.745, 8.264, 20.997], [8.989, 1.314, 20.984], [7.814, 4.855, 24.588], [6.522, 3.102, 24.219], [8.867, 8.43, 20.99], [9.185, 4.854, 23.117], [4.791, 3.032, 20.359], [8.364, 0.117, 16.992], [1.264, 9.293, 16.308], [0.121, 1.353, 24.645], [1.214, 4.01, 18.352], [9.702, 5.184, 16.89], [5.375, 1.352, 24.65], [6.488, 1.633, 20.346], [6.405, 4.339, 20.404], [1.268, 10.102, 24.225], [0.121, 4.854, 24.647], [2.521, 6.606, 22.643], [6.515, 0.466, 17.77], [2.915, 8.059, 14.067], [9.067, 4.878, 20.896], [7.666, 10.28, 20.432], [10.297, 10.103, 22.834], [2.789, 2.342, 16.081], [6.998, 9.79, 13.768], [5.046, 10.103, 22.838], [6.522, 6.602, 24.218], [2.562, 1.356, 24.602], [5.374, 8.352, 24.65], [10.279, 8.371, 19.468], [9.185, 1.353, 23.118], [5.0, 10.193, 15.62], [2.52, 3.108, 22.642], [7.772, 6.607, 22.632], [8.81, 3.361, 16.511], [4.585, 5.06, 16.358], [2.562, 8.355, 24.599], [3.934, 8.353, 23.128], [3.775, 1.373, 21.012], [2.802, 6.515, 20.446], [5.375, 4.853, 24.65], [7.814, 8.354, 24.587], [2.009, 9.848, 14.508], [3.052, 10.069, 20.417], [1.156, 2.265, 17.249], [0.12, 8.352, 24.647], [5.046, 3.103, 22.838], [8.814, 7.37, 13.726], [6.522, 10.102, 24.22], [9.185, 8.353, 23.117], [2.984, 7.917, 16.06], [1.514, 0.315, 17.445], [4.23, 2.909, 18.547], [5.046, 6.602, 22.836], [3.933, 4.852, 23.129], [2.52, 10.109, 22.643], [3.779, 4.828, 20.942], [9.614, 1.682, 17.462], [2.888, 6.254, 13.267], [6.171, 6.326, 18.175], [8.883, 6.788, 18.818], [6.614, 6.054, 13.342], [3.41, 6.77, 18.609], [8.157, 9.418, 11.915], [8.765, 3.606, 18.719], [0.765, 7.361, 14.649], [5.672, 2.351, 14.546], [0.84, 6.506, 19.984], [7.151, 6.585, 20.291], [1.524, 1.868, 13.875], [8.977, 7.286, 16.222], [5.318, 9.285, 10.652], [2.517, 5.686, 16.857], [1.245, 9.479, 20.079], [7.419, 8.727, 16.797], [5.304, 8.749, 17.674], [4.924, 8.179, 13.91], [8.948, 9.876, 18.872], [4.99, 1.98, 16.662]]}, "structure_after_r2SCAN": {"cell_angstrom": [10.5, 10.5, 30.0], "elements": "O O O O O O Si O Si Si Si O O O O O Si Si Si O O O O O O Si Si Si O O O Si O O O O Si O O O O Si O O O O Si Si O O Si Si O O Si O O O O O Si Si Si Si O O O Si O O O Si O O Hf O O Hf O Hf O O O Hf O Hf O O O O Hf O Hf Hf Hf Hf O O O O O O Hf O O O Hf O Hf O O O O Hf O O Hf Hf O O O Hf O O Hf O Hf O O O Hf Hf O O O Hf Hf O O O O Hf O O O O O O La O La O O O O Th La Th O La O O Th O O Th", "tags": "1011100110110100010100100110001000010111100100001000111100111110010101012111221222212211122121112112112221111211222212122112211221112212211122211111111111111111111111", "positions_angstrom": [[7.892, 2.585, 10.076], [5.072, 6.774, 6.647], [4.426, 6.993, 10.118], [8.076, 4.482, 11.854], [0.27, 8.072, 12.053], [7.881, 7.636, 6.31], [1.552, 8.604, 6.652], [2.671, 9.118, 11.788], [3.17, 5.943, 9.812], [4.148, 9.952, 6.485], [5.427, 9.628, 14.034], [3.144, 4.792, 10.914], [2.979, 3.093, 6.554], [2.553, 3.49, 13.1], [3.766, 5.393, 8.377], [9.77, 1.144, 8.742], [4.413, 2.364, 6.786], [4.089, 9.968, 11.413], [8.202, 1.289, 9.146], [7.579, 1.804, 12.648], [1.189, 4.68, 8.136], [5.832, 3.13, 6.478], [3.787, 9.875, 18.496], [2.469, 7.542, 7.517], [9.342, 5.638, 5.589], [10.387, 7.01, 13.25], [3.409, 4.713, 12.534], [9.357, 4.074, 6.036], [6.7, 7.83, 8.502], [0.802, 9.751, 7.516], [1.572, 6.455, 9.755], [0.252, 5.694, 8.997], [4.373, 0.968, 5.938], [9.897, 6.681, 7.997], [2.63, 5.498, 6.054], [6.946, 7.478, 11.139], [3.447, 0.871, 8.939], [9.908, 2.985, 11.818], [0.73, 9.707, 10.005], [7.804, 1.396, 15.394], [0.057, 5.504, 12.653], [7.42, 2.819, 6.758], [1.883, 1.278, 8.756], [6.624, 3.656, 16.863], [0.444, 3.66, 5.948], [4.423, 2.023, 8.374], [1.805, 4.212, 6.679], [0.62, 0.262, 8.755], [6.263, 8.542, 19.643], [3.784, 10.035, 8.078], [9.432, 7.019, 6.456], [6.34, 7.835, 6.924], [4.598, -0.042, 12.858], [9.831, 5.069, 10.114], [5.853, 7.827, 9.999], [5.002, 4.616, 12.719], [8.34, 2.939, 5.35], [7.462, 1.465, 7.691], [7.924, 3.686, 14.457], [3.605, 0.723, 10.539], [7.128, 2.299, 14.192], [9.735, 4.614, 11.639], [5.954, 5.146, 16.688], [3.541, 6.37, 7.102], [8.438, 3.956, 7.434], [7.832, 0.004, 10.02], [2.795, 9.296, 5.78], [8.245, 2.835, 11.613], [5.598, 9.187, 6.36], [0.291, 0.135, 12.347], [0.24, 7.899, 5.913], [1.037, 9.462, 11.569], [7.605, 2.918, 22.461], [9.691, 9.364, 15.782], [9.952, 4.907, 18.876], [6.817, 6.011, 15.576], [7.604, 9.919, 22.462], [3.766, 1.164, 22.958], [0.132, 2.748, 15.491], [1.101, 6.413, 24.054], [7.648, 1.166, 24.418], [10.133, 6.415, 22.66], [10.132, 2.915, 22.662], [7.84, 2.85, 20.328], [2.395, 4.664, 24.43], [1.101, 2.913, 24.054], [0.367, 7.64, 17.42], [3.601, 8.072, 20.828], [8.827, 1.126, 20.802], [7.648, 4.666, 24.417], [6.355, 2.913, 24.048], [8.716, 8.243, 20.826], [9.018, 4.664, 22.946], [4.628, 2.857, 20.218], [8.246, -0.055, 16.845], [1.16, 9.125, 16.215], [-0.045, 1.164, 24.474], [1.072, 3.821, 18.227], [9.618, 5.023, 16.744], [5.208, 1.163, 24.479], [6.326, 1.46, 20.207], [6.252, 4.159, 20.249], [1.101, 9.913, 24.054], [-0.046, 4.665, 24.476], [2.354, 6.417, 22.472], [6.43, 0.317, 17.675], [2.885, 7.952, 14.0], [8.915, 4.682, 20.741], [7.505, 10.099, 20.237], [10.131, 9.914, 22.663], [2.669, 2.103, 15.965], [6.988, 9.662, 13.73], [4.879, 9.914, 22.666], [6.355, 6.413, 24.047], [2.396, 1.167, 24.431], [5.208, 8.163, 24.479], [10.136, 8.178, 19.332], [9.018, 1.164, 22.946], [4.93, 10.05, 15.512], [2.353, 2.918, 22.471], [7.606, 6.418, 22.461], [8.719, 3.195, 16.384], [4.44, 4.887, 16.19], [2.396, 8.166, 24.428], [3.767, 8.164, 22.957], [3.614, 1.184, 20.844], [2.644, 6.335, 20.286], [5.208, 4.664, 24.479], [7.647, 8.165, 24.416], [1.928, 9.713, 14.426], [2.91, 9.874, 20.253], [1.047, 2.068, 17.156], [-0.046, 8.163, 24.476], [4.879, 2.914, 22.666], [8.829, 7.217, 13.629], [6.355, 9.913, 24.048], [9.019, 8.164, 22.946], [2.964, 7.809, 15.984], [1.359, 0.119, 17.387], [4.08, 2.744, 18.406], [4.88, 6.413, 22.665], [3.766, 4.663, 22.958], [2.353, 9.92, 22.472], [3.624, 4.655, 20.783], [9.498, 1.507, 17.331], [2.909, 6.136, 13.213], [6.03, 6.134, 18.01], [8.747, 6.601, 18.661], [6.533, 6.039, 13.181], [3.248, 6.563, 18.458], [8.294, 9.466, 11.945], [8.607, 3.442, 18.555], [0.779, 7.197, 14.58], [5.562, 2.227, 14.417], [0.682, 6.316, 19.851], [6.994, 6.383, 20.135], [1.459, 1.751, 13.796], [8.848, 7.115, 16.131], [5.242, 9.274, 10.533], [2.355, 5.526, 16.682], [1.106, 9.266, 19.948], [7.288, 8.559, 16.665], [5.162, 8.558, 17.506], [4.895, 8.073, 13.786], [8.832, 9.681, 18.708], [4.899, 1.836, 16.542]]}, "run_times": ["melt and quench of 2 cells with the learned potential PET-MAD, 64 runs (166 atoms): 2,621 to 6,286 s each on 4 vCPUs (AMD EPYC, Intel Xeon).", "r²SCAN relaxation, 128 runs (166 atoms): 142 to 2,035 s each on 16 vCPUs (AMD EPYC, Intel Xeon).", "HSE06 single point, 4 runs (166 atoms): 445 to 639 s each on 16 vCPUs (AMD EPYC)."]}